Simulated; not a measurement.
{"fragment": "cyclo[CCCHCHCCHCHCH]", "formula": "C8H5", "face": "Rh(111)", "about": "Part of a network of reactions for the thermal atomic layer deposition of Rh on itself. The slab was cut from the crystal at rev-vdW-DF2's lattice (a = 3.811 Å), and is 6.6 Å thick, with its lowest 50% of atoms held. In rev-vdW-DF2's tests of this slab with Cl, CO and an adatom, a finer k-mesh than the energies' moved an energy of adsorption by up to 0.01 eV (0.6%), a wider cell (where the site was the same) by 0.04 eV (2.1%), and more held layers by 0.06 eV (3.0%), where the percentages are of those energies' mean size. The clean slab has no moment in rev-vdW-DF2, but r²SCAN+rVV10 has a magnetic state that is 3 meV an atom lower, which isn't used.", "method": "Plane-wave PAW DFT. rev-vdW-DF2 made the structures and vibrations, from starts that learned potentials proposed, and r²SCAN+rVV10, optB88-vdW and RPBE are single points on those structures. optB88-vdW is close kin to rev-vdW-DF2, so their agreement shows little, and RPBE has no dispersion, so it binds large fragments too weakly. A star marks what is adsorbed. Each fragment is alone in its cell on a clean face, where a film that grows is crowded and rough. Energies are electronic, with no zero-point energy unless they say so. The slab is Rh64, with its lowest 32 atoms held, in a cell of 1.01 nm² by 22.5 Å, with a dipole correction. Its k-mesh is 2×2 shifted for structures and 3×3 shifted for energies, which are extrapolated from a Gaussian smearing of 0.2 eV. Each energy had a search for lower electronic states. rev-vdW-DF2's also tested for a magnet, and the other methods have spin only where it found one. Free molecules and solids were relaxed in rev-vdW-DF2 too, in cells and meshes of their own, and each method has one cutoff for them and the slab. Atoms count as bonded within 1.22 times the sum of their covalent radii plus 0.1 Å, and hollows of different stacking aren't told apart. Wavenumbers are with the slab held still, so by the reduced mass the stretch of a bond to one of its atoms is too low, by up to about half where that atom is much the lighter.", "search": "The learned potential PET-MAD relaxed 64 starts, which were made by docking it at random sites. It then tried 32 changes to the lowest. Another learned potential relaxed 96 more starts. DFT relaxed 5 of the proposed structures.", "known_errors": ["Against 9 binding energies of H, O and small molecules on Ru, Rh and Ir, derived from measurements, the mean absolute error was 0.33 eV (29% of the mean size) in rev-vdW-DF2, 0.49 (43%) in r²SCAN+rVV10, 0.33 (29%) in optB88-vdW and 0.29 (25%) in RPBE. In rev-vdW-DF2, all of them were too strong. RPBE's error is mostly that of NH₃ and two alkanes, which it binds too weakly or not at all. In rev-vdW-DF2, 7 differences between them of over 0.2 eV (0.61 on average) were 25% off, and 100% had the right sign. So rev-vdW-DF2 missed our pass mark (0.2 eV and 25%, with differences under 50% off and 85% right in sign). Trends between faces are barely tested. No measured case had a halogen, a precursor or a large ligand, or was on Mo or a compound.", "A random 75 early fragments were searched again, about three times as hard and from another seed. In rev-vdW-DF2 that found a state over 0.1 eV lower (3% of a mean formation energy) in 6 of them, by at most 0.8 eV. The larger ones among them had had about 50 to 65 starts on PET-MAD, where later ones have 112."], "first_starts_that_became_something_else_on_PET-MAD": {"cyclo[CCCHCHCCCHCH]* + H*": 1, "cyclo[CCCCHCCHCHCH]* + H*": 1}, "formation_energy_eV": {"reaction": "8 CH4(g) → cyclo[CCCHCHCCHCHCH]* + 13.5 H2(g)", "rev-vdW-DF2": 7.96, "r²SCAN+rVV10": 8.88, "optB88-vdW": 8.19, "RPBE": 10.96, "range": "3.00 eV, 33% of their mean size (0.92 eV without RPBE)", "signs": "agree"}, "in_rev-vdW-DF2": {"bonded": "C to 2 Rh (×3); C to 1 Rh (×5)", "bonds_to_the_slab_Å": {"C1–Rh(s)": [1.99, 2.17], "C2–Rh(s)": [2.0, 2.14], "C3–Rh(s)": [2.2], "C5–Rh(s)": [2.36], "C7–Rh(s)": [2.13], "C9–Rh(s)": [2.0, 2.08], "C10–Rh(s)": [2.26], "C12–Rh(s)": [2.21]}, "own_bonds_Å": {"C1–C2": 1.41, "C2–C3": 1.46, "C3–C5": 1.43, "C5–C7": 1.46, "C7–C9": 1.48, "C9–C10": 1.48, "C1–C12": 1.47, "C10–C12": 1.42}, "bader_charge_e": -0.49, "bader_charges_e": {"C1": -0.17, "C2": -0.19, "C3": -0.04, "C5": -0.06, "C7": -0.06, "C9": -0.19, "C10": -0.05, "C12": -0.04}, "work_function_eV": {"clean": 5.43, "with_it": 4.35}, "d_band_centre_of_the_bonded_atoms_when_clean_eV": -1.77, "largest_move_of_a_slab_atom_Å": 0.33, "wavenumbers_cm-1": "142 192 210 266 297 343 391 400 429 445 455 511 565 667 719 761 770 775 782 797 841 888 908 932 1027 1054 1129 1148 1261 1294 1307 1325 1366 1398 2981 3039 3042 3066 3074", "poses_and_their_eV_above_it_on_the_structures_mesh": [["C to 2 Rh (×3); C to 1 Rh (×5)", 0.0], ["C to 2 Rh (×2); C to 1 Rh (×5); C to 3 Rh", 0.11], ["C to 2 Rh; C to 1 Rh (×4); C to 3 Rh", 1.57]], "structure_Å": "C1 0.00 0.00 1.59; C2 -0.62 -1.26 1.59; C3 -0.55 -2.59 2.21; H4 -1.42 -2.94 2.77; C5 0.66 -3.35 2.31; H6 0.59 -4.29 2.87; C7 2.02 -2.88 2.05; H8 2.80 -3.34 2.66; C9 2.26 -1.51 1.54; C10 2.37 -0.19 2.19; H11 3.21 0.04 2.85; C12 1.18 0.60 2.23; H13 1.08 1.48 2.87; Rh(s) 0.85 -1.25 0.04; Rh(s) -0.57 1.11 0.05; Rh(s) -1.90 -1.28 0.05; Rh(s) -0.49 -3.64 0.28; Rh(s) 2.21 -3.65 0.08; Rh(s) 3.56 -1.33 0.04; Rh(s) 2.22 1.07 0.33"}, "run_times": ["a search for a fragment's poses with the learned potential PET-MAD (77 atoms): 236 s on 16 vCPUs (AMD EPYC).", "relaxations with a learned potential, and not DFT (77 atoms): 23 s on one shared H100.", "rev-vdW-DF2 relaxation of a slab, 6 runs (64 to 77 atoms): 27 to 95 s each on 16 vCPUs (AMD EPYC).", "rev-vdW-DF2 single point on a slab, with a search for lower electronic states, 3 runs (64 to 77 atoms): 21 to 254 s each on 16 vCPUs (AMD EPYC).", "r²SCAN+rVV10 single point on a slab, with a search for lower electronic states, 2 runs (64 to 77 atoms): 103 to 129 s each on 16 vCPUs (AMD EPYC).", "optB88-vdW single point on a slab, with a search for lower electronic states, 2 runs (64 to 77 atoms): 41 to 43 s each on 16 vCPUs (AMD EPYC).", "RPBE single point on a slab, with a search for lower electronic states, 2 runs (64 to 77 atoms): 26 to 36 s each on 16 vCPUs (AMD EPYC).", "rev-vdW-DF2 force constants of an adsorbate by finite differences in the DFT code, 3 runs (77 atoms): 267 to 345 s each on 16 vCPUs (AMD EPYC)."]}